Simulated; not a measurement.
{"material": "amorphous Ti₁O₁.₇₁N₀.₁₉ on Ge₇Sn", "family": "amorphous insulators on silicon, germanium and other cubic channels", "design": {"channel": "Ge7Sn", "host": "Ti", "guest": null, "share": 0.5, "nitrogen": 0.1}, "what": "one periodic stack of amorphous Ti₁O₁.₇₁N₀.₁₉ and Ge₇Sn(001), with two interfaces", "formula": "Sn12Ti46Ge76N10O93", "method": "A stack is periodic, with two abrupt interfaces on Ge₇Sn(001), and has no native oxide, interlayer, hydrogen or fixed charge. The insulator has just enough extra anions to take the electrons of the faces' cut bonds. The channel is an unstrained, ordered cell of eight atoms, and not a random alloy. The insulator was melted and quenched between the faces by the learned potential PET-MAD, with every mass set to 25 u, under restraints that keep the channel whole, its back bonds free of anions, the anions apart and the film unpolarised. Then r²SCAN relaxed it for up to about eight steps at one k-point, with the channel's inner planes held, and lined up the two sides by the potentials at their atoms. The insulator's edges are medians over 6 cells of the glass alone, which PET-MAD quenched and r²SCAN relaxed. They are from PBE0 with 1/ε∞ of exact exchange, in one snapshot of PET-MAD's zero-point and 300 K vibrations. The channel's edges are HSE06's at r²SCAN's lattice, with the valence edge raised as spin–orbit coupling raises r²SCAN's. The code is our DFT code, but for the channel's lattice and spin–orbit shift and the glass's ε∞, which are VASP's.", "check_against_measurements": {"summary": "This method failed its check, against internal photoemission from one group on 12 channels and photoemission from seven groups on silicon. Between channels, a change in the insulator's conduction edge over the channel's valence edge was 0.68 eV off (root mean square), where 0.5 was allowed and predicting no change gives 0.70. A change of insulator was 0.69 eV off for electrons, against 0.64, and 0.87 for holes, against 0.92. Without silica, both were about twice as far off as predicting no change. Against internal photoemission, the conduction edges of insulators other than silica lay 0.5 eV too low on silicon, on average, and 0.5 eV too high on germanium. Barriers for holes were 0.7 eV too high on average, and Al₂O₃'s and HfO₂'s on silicon 0.9 to 2.3 eV too high. Nine of the alloy channels weren't compared, SiGe among them. The channel's gap, which the barrier for electrons subtracts, is unchecked, as are the density, the permittivity and the bonds.", "properties": {}}, "caveats": ["The potential feels no long-range field, and it sets where the ions near the interface end up, and so the interface's dipole. Melting eight pairs again in r²SCAN moved their mean barriers by up to 0.7 eV, and the standard errors leave that out.", "A stack has a gap if r²SCAN gives it over 0.3 eV at its one k-point. The others are averaged in, and the mean is unsound if they are the majority.", "By our own rule, a cell is partly crystallised if its cations' strongest Bragg peak is over half a perfect crystal's. Glassy ones have 0.15 to 0.4 of it, and some lie between.", "The hybrid's gaps of these glasses can miss those of real films by about 2 eV either way. Silica's is 9.9 eV against a measured 8.9 (Afanas'ev and Stesmans, 2000)."], "caution": "Some of these results are doubtful; see the notes after them.", "this_stack": {"electron_barrier_ev": 1.09, "hole_barrier_ev": 2.804, "r2scan_gap_at_one_k_point_ev": 0.567}, "mean_of_all_stacks": {"electron_barrier_ev": 1.299, "hole_barrier_ev": 2.593, "percent_with_a_gap": 80.0}, "partly_crystallised": false, "strongest_bragg_peak_of_the_cations": 0.224, "mean_atom_of_the_channel_faces": {"bonds_to_insulator_anions": 1.938, "bonds_to_insulator_cations": 0.062, "bonds_along_the_face": 0.0, "share_with_under_four_bonds": 0.062}, "largest_force_left_ev_angstrom": 0.114, "quench_ps": 15.0, "structure_from_learned_potential": {"lattice_angstrom": [[11.592, 0.0, 0.0], [0.0, 11.592, 0.0], [0.0, 0.0, 31.824]], "sites_fractional": [["Ge", 0.0657, 0.0505, 0.4665], ["Ge", 0.2504, 0.2557, 0.4508], ["Ge", 0.0377, 0.5193, 0.4543], ["Ge", 0.215, 0.7485, 0.4532], ["Ge", 0.5292, 0.0226, 0.4662], ["Ge", 0.7317, 0.2505, 0.472], ["Ge", 0.4781, 0.4335, 0.457], ["Ge", 0.7407, 0.7543, 0.46], ["Ge", 0.1346, 0.3819, 0.406], ["Sn", 0.3794, 0.1106, 0.411], ["Ge", 0.1095, 0.8871, 0.4087], ["Sn", 0.3847, 0.6224, 0.4194], ["Ge", 0.6277, 0.3481, 0.4087], ["Sn", 0.8826, 0.1322, 0.4209], ["Ge", 0.6244, 0.8813, 0.4142], ["Sn", 0.8681, 0.6183, 0.4127], ["Ge", 0.003, 0.2543, 0.3661], ["Ge", 0.2439, 0.9907, 0.3634], ["Ge", 0.9961, 0.7516, 0.3647], ["Ge", 0.2578, 0.507, 0.3642], ["Ge", 0.4993, 0.2447, 0.3621], ["Ge", 0.7536, 0.0012, 0.3682], ["Ge", 0.504, 0.7549, 0.3677], ["Ge", 0.7395, 0.4894, 0.3653], ["Ge", 0.125, 0.125, 0.3202], ["Ge", 0.375, 0.375, 0.3202], ["Ge", 0.125, 0.625, 0.3202], ["Ge", 0.375, 0.875, 0.3202], ["Ge", 0.625, 0.125, 0.3202], ["Ge", 0.875, 0.375, 0.3202], ["Ge", 0.625, 0.625, 0.3202], ["Ge", 0.875, 0.875, 0.3202], ["Ge", 0.0041, 0.9959, 0.2762], ["Ge", 0.2459, 0.2541, 0.2762], ["Ge", 0.0041, 0.4959, 0.2762], ["Ge", 0.2459, 0.7541, 0.2762], ["Ge", 0.5041, 0.9959, 0.2762], ["Ge", 0.7459, 0.2541, 0.2762], ["Ge", 0.5041, 0.4959, 0.2762], ["Ge", 0.7459, 0.7541, 0.2762], ["Ge", 0.125, 0.375, 0.2292], ["Sn", 0.375, 0.125, 0.2292], ["Ge", 0.125, 0.875, 0.2292], ["Sn", 0.375, 0.625, 0.2292], ["Ge", 0.625, 0.375, 0.2292], ["Sn", 0.875, 0.125, 0.2292], ["Ge", 0.625, 0.875, 0.2292], ["Sn", 0.875, 0.625, 0.2292], ["Ge", 0.0041, 0.2541, 0.1821], ["Ge", 0.2459, 0.9959, 0.1821], ["Ge", 0.0041, 0.7541, 0.1821], ["Ge", 0.2459, 0.4959, 0.1821], ["Ge", 0.5041, 0.2541, 0.1821], ["Ge", 0.7459, 0.9959, 0.1821], ["Ge", 0.5041, 0.7541, 0.1821], ["Ge", 0.7459, 0.4959, 0.1821], ["Ge", 0.125, 0.125, 0.1381], ["Ge", 0.375, 0.375, 0.1381], ["Ge", 0.125, 0.625, 0.1381], ["Ge", 0.375, 0.875, 0.1381], ["Ge", 0.625, 0.125, 0.1381], ["Ge", 0.875, 0.375, 0.1381], ["Ge", 0.625, 0.625, 0.1381], ["Ge", 0.875, 0.875, 0.1381], ["Ge", 0.0032, 0.9983, 0.0922], ["Ge", 0.2451, 0.2546, 0.0953], ["Ge", 0.9978, 0.5084, 0.0933], ["Ge", 0.2451, 0.7514, 0.0896], ["Ge", 0.5122, 0.9915, 0.0944], ["Ge", 0.7369, 0.2567, 0.0924], ["Ge", 0.502, 0.5009, 0.0912], ["Ge", 0.7527, 0.7469, 0.0903], ["Ge", 0.127, 0.3863, 0.0532], ["Sn", 0.3877, 0.1321, 0.0512], ["Ge", 0.1303, 0.8869, 0.0425], ["Sn", 0.369, 0.6159, 0.0389], ["Ge", 0.6172, 0.3778, 0.0419], ["Sn", 0.8595, 0.1193, 0.046], ["Ge", 0.6297, 0.8711, 0.0454], ["Sn", 0.8833, 0.6292, 0.0354], ["Ge", 0.9942, 0.27, 0.0125], ["Ge", 0.2912, 0.987, 0.9999], ["Ge", 0.9898, 0.8008, 0.9903], ["Ge", 0.2501, 0.4582, 0.9938], ["Ge", 0.4604, 0.282, 0.9952], ["Ge", 0.7502, 0.9812, 0.9925], ["Ge", 0.4908, 0.7729, 0.998], ["Ge", 0.781, 0.4518, 0.9936], ["O", 0.4064, 0.7071, 0.7961], ["O", 0.118, 0.5171, 0.68], ["O", 0.3337, 0.9008, 0.577], ["O", 0.5149, 0.1861, 0.7925], ["O", 0.5691, 0.4533, 0.5012], ["N", 0.3253, 0.3331, 0.9694], ["O", 0.9808, 0.6665, 0.8208], ["O", 0.118, 0.334, 0.9166], ["O", 0.109, 0.1204, 0.9031], ["O", 0.9754, 0.7199, 0.7361], ["O", 0.729, 0.4638, 0.9415], ["Ti", 0.0028, 0.9852, 0.6069], ["Ti", 0.0693, 0.6965, 0.6032], ["O", 0.1746, 0.7327, 0.6481], ["N", 0.2028, 0.7315, 0.5718], ["Ti", 0.716, 0.9667, 0.5988], ["O", 0.9271, 0.2882, 0.867], ["Ti", 0.8032, 0.4134, 0.8941], ["O", 0.1453, 0.9172, 0.7167], ["Ti", 0.2374, 0.1415, 0.6149], ["N", 0.6911, 0.0097, 0.9391], ["O", 0.2809, 0.2411, 0.7895], ["O", 0.7547, 0.8509, 0.5635], ["Ti", 0.1983, 0.0459, 0.8595], ["O", 0.7802, 0.9768, 0.6509], ["Ti", 0.0874, 0.4907, 0.9065], ["O", 0.4692, 0.5992, 0.8645], ["Ti", 0.6495, 0.5549, 0.5337], ["Ti", 0.8913, 0.8924, 0.5366], ["O", 0.7357, 0.6054, 0.7377], ["O", 0.2452, 0.5486, 0.7968], ["O", 0.6299, 0.3205, 0.7309], ["Ti", 0.411, 0.8767, 0.8093], ["Ti", 0.1532, 0.4414, 0.6266], ["O", 0.8911, 0.0393, 0.8863], ["O", 0.3845, 0.12, 0.5961], ["O", 0.474, 0.8434, 0.8635], ["O", 0.8573, 0.1673, 0.7961], ["O", 0.6877, 0.0619, 0.8502], ["O", 0.5526, 0.5108, 0.7821], ["Ti", 0.4631, 0.7273, 0.8996], ["Ti", 0.0798, 0.7744, 0.6942], ["O", 0.4199, 0.3048, 0.7222], ["O", 0.871, 0.027, 0.5732], ["O", 0.1002, 0.4146, 0.8448], ["O", 0.9002, 0.3564, 0.9797], ["O", 0.0556, 0.4942, 0.7588], ["O", 0.2057, 0.3544, 0.7177], ["O", 0.1049, 0.1954, 0.9847], ["O", 0.8456, 0.8436, 0.4839], ["O", 0.19, 0.2869, 0.6101], ["Ti", 0.5473, 0.0668, 0.8264], ["N", 0.0554, 0.5318, 0.5897], ["O", 0.3819, 0.0936, 0.7274], ["O", 0.5405, 0.9374, 0.7916], ["Ti", 0.4182, 0.5441, 0.8159], ["Ti", 0.3015, 0.9656, 0.706], ["O", 0.4022, 0.3954, 0.8361], ["N", 0.1781, 0.1476, 0.4812], ["Ti", 0.944, 0.4541, 0.5537], ["Ti", 0.2052, 0.5109, 0.7323], ["O", 0.6909, 0.1123, 0.735], ["O", 0.5468, 0.1654, 0.6691], ["Ti", 0.712, 0.5477, 0.7879], ["O", 0.0717, 0.7757, 0.9437], ["Ti", 0.179, 0.8754, 0.5471], ["Ti", 0.7789, 0.27, 0.7537], ["O", 0.9298, 0.3042, 0.5722], ["O", 0.8266, 0.7769, 0.8887], ["Ti", 0.8231, 0.1584, 0.8591], ["Ti", 0.6176, 0.1498, 0.9126], ["Ti", 0.3118, 0.7757, 0.6166], ["O", 0.6973, 0.7244, 0.6606], ["O", 0.5139, 0.3481, 0.606], ["O", 0.0398, 0.959, 0.5107], ["O", 0.6378, 0.1258, 0.4752], ["O", 0.4915, 0.1534, 0.8728], ["Ti", 0.4668, 0.9947, 0.5748], ["Ti", 0.3837, 0.2447, 0.8347], ["Ti", 0.2067, 0.2049, 0.9426], ["Ti", 0.9852, 0.0733, 0.7816], ["O", 0.1557, 0.5283, 0.9573], ["O", 0.7984, 0.5125, 0.5481], ["Ti", 0.3643, 0.7078, 0.7399], ["O", 0.7745, 0.6948, 0.8095], ["O", 0.1481, 0.6175, 0.8729], ["Ti", 0.8926, 0.7806, 0.7799], ["Ti", 0.507, 0.4349, 0.7247], ["O", 0.5483, 0.2178, 0.9566], ["Ti", 0.9064, 0.2579, 0.6251], ["O", 0.7823, 0.4036, 0.7833], ["O", 0.5966, 0.92, 0.6952], ["O", 0.5622, 0.8987, 0.6095], ["O", 0.9894, 0.126, 0.6419], ["O", 0.1228, 0.6367, 0.4733], ["Ti", 0.0992, 0.5462, 0.8153], ["O", 0.6597, 0.6815, 0.499], ["Ti", 0.9777, 0.4373, 0.7038], ["O", 0.0318, 0.9179, 0.6571], ["Ti", 0.8597, 0.6439, 0.8621], ["O", 0.3706, 0.5317, 0.7353], ["Ti", 0.8211, 0.6872, 0.6938], ["O", 0.3613, 0.3445, 0.4758], ["O", 0.3426, 0.8694, 0.7514], ["O", 0.1108, 0.1327, 0.7415], ["N", 0.0885, 0.1166, 0.8248], ["Ti", 0.8177, 0.9233, 0.9143], ["O", 0.2079, 0.6841, 0.7247], ["O", 0.7473, 0.5178, 0.8546], ["N", 0.8748, 0.8943, 0.9699], ["O", 0.2846, 0.069, 0.9527], ["O", 0.9553, 0.7197, 0.658], ["N", 0.0052, 0.8341, 0.5748], ["O", 0.5289, 0.4887, 0.673], ["O", 0.9464, 0.9207, 0.7949], ["O", 0.2425, 0.8423, 0.496], ["Ti", 0.0502, 0.0522, 0.6936], ["Ti", 0.7379, 0.972, 0.7076], ["Ti", 0.5541, 0.7921, 0.6624], ["O", 0.2687, 0.2092, 0.8718], ["O", 0.4382, 0.6934, 0.6271], ["O", 0.0005, 0.3615, 0.6507], ["O", 0.8926, 0.3001, 0.7186], ["O", 0.7503, 0.2612, 0.6309], ["N", 0.7279, 0.2538, 0.8931], ["Ti", 0.1724, 0.7588, 0.9009], ["O", 0.5495, 0.7317, 0.9484], ["O", 0.3172, 0.7333, 0.9186], ["O", 0.7953, 0.8332, 0.7319], ["O", 0.1742, 0.8877, 0.8686], ["Ti", 0.5343, 0.1786, 0.7257], ["O", 0.3476, 0.0166, 0.8282], ["O", 0.9987, 0.4468, 0.5006], ["Ti", 0.0805, 0.2541, 0.8647], ["O", 0.1467, 0.0274, 0.5858], ["O", 0.8726, 0.53, 0.6873], ["Ti", 0.5989, 0.224, 0.6203], ["O", 0.6192, 0.0957, 0.5834], ["O", 0.2198, 0.0983, 0.6709], ["O", 0.3537, 0.8853, 0.6626], ["O", 0.4894, 0.9861, 0.5183], ["Ti", 0.4661, 0.4972, 0.6198], ["O", 0.9187, 0.0387, 0.7228], ["O", 0.5577, 0.5638, 0.5786], ["O", 0.4886, 0.7202, 0.7077], ["N", 0.9323, 0.5257, 0.8987], ["O", 0.3942, 0.8845, 0.9828], ["Ti", 0.261, 0.2179, 0.7362], ["O", 0.305, 0.4888, 0.6208]]}, "structure_after_r2scan": {"lattice_angstrom": [[11.592, 0.0, 0.0], [0.0, 11.592, 0.0], [0.0, 0.0, 31.824]], "sites_fractional": [["Ge", 0.0658, 0.0494, 0.467], ["Ge", 0.2501, 0.2536, 0.4522], ["Ge", 0.0384, 0.5197, 0.4542], ["Ge", 0.215, 0.7471, 0.4545], ["Ge", 0.5292, 0.0197, 0.4665], ["Ge", 0.7289, 0.2463, 0.4762], ["Ge", 0.4772, 0.432, 0.4586], ["Ge", 0.7415, 0.7508, 0.4608], ["Ge", 0.1347, 0.3808, 0.4068], ["Sn", 0.3825, 0.114, 0.4119], ["Ge", 0.1143, 0.8866, 0.4088], ["Sn", 0.3842, 0.6217, 0.4193], ["Ge", 0.6313, 0.3471, 0.41], ["Sn", 0.8786, 0.1362, 0.4204], ["Ge", 0.6271, 0.8795, 0.4152], ["Sn", 0.8681, 0.6173, 0.4131], ["Ge", 0.0029, 0.2537, 0.366], ["Ge", 0.2466, 0.9936, 0.3639], ["Ge", 0.9966, 0.7533, 0.3653], ["Ge", 0.2564, 0.5055, 0.3644], ["Ge", 0.5017, 0.2475, 0.3627], ["Ge", 0.7545, 0.0017, 0.3685], ["Ge", 0.5047, 0.7555, 0.3678], ["Ge", 0.7391, 0.4888, 0.3652], ["Ge", 0.125, 0.125, 0.3202], ["Ge", 0.375, 0.375, 0.3202], ["Ge", 0.125, 0.625, 0.3202], ["Ge", 0.375, 0.875, 0.3202], ["Ge", 0.625, 0.125, 0.3202], ["Ge", 0.875, 0.375, 0.3202], ["Ge", 0.625, 0.625, 0.3202], ["Ge", 0.875, 0.875, 0.3202], ["Ge", 0.0041, 0.9959, 0.2762], ["Ge", 0.2459, 0.2541, 0.2762], ["Ge", 0.0041, 0.4959, 0.2762], ["Ge", 0.2459, 0.7541, 0.2762], ["Ge", 0.5041, 0.9959, 0.2762], ["Ge", 0.7459, 0.2541, 0.2762], ["Ge", 0.5041, 0.4959, 0.2762], ["Ge", 0.7459, 0.7541, 0.2762], ["Ge", 0.125, 0.375, 0.2292], ["Sn", 0.375, 0.125, 0.2292], ["Ge", 0.125, 0.875, 0.2292], ["Sn", 0.375, 0.625, 0.2292], ["Ge", 0.625, 0.375, 0.2292], ["Sn", 0.875, 0.125, 0.2292], ["Ge", 0.625, 0.875, 0.2292], ["Sn", 0.875, 0.625, 0.2292], ["Ge", 0.0041, 0.2541, 0.1821], ["Ge", 0.2459, 0.9959, 0.1821], ["Ge", 0.0041, 0.7541, 0.1821], ["Ge", 0.2459, 0.4959, 0.1821], ["Ge", 0.5041, 0.2541, 0.1821], ["Ge", 0.7459, 0.9959, 0.1821], ["Ge", 0.5041, 0.7541, 0.1821], ["Ge", 0.7459, 0.4959, 0.1821], ["Ge", 0.125, 0.125, 0.1381], ["Ge", 0.375, 0.375, 0.1381], ["Ge", 0.125, 0.625, 0.1381], ["Ge", 0.375, 0.875, 0.1381], ["Ge", 0.625, 0.125, 0.1381], ["Ge", 0.875, 0.375, 0.1381], ["Ge", 0.625, 0.625, 0.1381], ["Ge", 0.875, 0.875, 0.1381], ["Ge", 0.0019, 0.9984, 0.093], ["Ge", 0.2451, 0.2541, 0.0963], ["Ge", 0.9972, 0.5084, 0.0939], ["Ge", 0.2431, 0.7514, 0.0903], ["Ge", 0.5101, 0.993, 0.095], ["Ge", 0.7353, 0.2563, 0.0931], ["Ge", 0.5015, 0.5017, 0.0918], ["Ge", 0.7507, 0.7471, 0.0912], ["Ge", 0.1246, 0.3837, 0.0548], ["Sn", 0.3842, 0.1308, 0.0516], ["Ge", 0.1264, 0.8852, 0.0438], ["Sn", 0.3642, 0.6136, 0.0396], ["Ge", 0.6144, 0.3766, 0.043], ["Sn", 0.8579, 0.1192, 0.0471], ["Ge", 0.6252, 0.8692, 0.0468], ["Sn", 0.879, 0.6277, 0.0361], ["Ge", 0.9911, 0.2695, 0.0147], ["Ge", 0.2864, 0.9859, 0.0025], ["Ge", 0.9839, 0.8001, 0.9942], ["Ge", 0.2447, 0.4556, 0.9961], ["Ge", 0.4576, 0.2798, 0.9972], ["Ge", 0.7454, 0.9804, 0.9962], ["Ge", 0.4852, 0.771, 1.0], ["Ge", 0.7775, 0.4499, 0.9961], ["O", 0.3985, 0.7059, 0.7971], ["O", 0.1152, 0.5146, 0.6818], ["O", 0.3318, 0.8999, 0.5787], ["O", 0.5129, 0.1818, 0.7933], ["O", 0.5671, 0.4532, 0.5034], ["N", 0.3215, 0.331, 0.9722], ["O", 0.9622, 0.6561, 0.8212], ["O", 0.1197, 0.3329, 0.917], ["O", 0.107, 0.1205, 0.9046], ["O", 0.9675, 0.7302, 0.7358], ["O", 0.7222, 0.458, 0.9442], ["Ti", 0.9998, 0.9833, 0.6083], ["Ti", 0.0673, 0.6959, 0.6044], ["O", 0.1738, 0.733, 0.649], ["N", 0.2016, 0.7309, 0.5731], ["Ti", 0.7128, 0.9693, 0.5994], ["O", 0.9233, 0.2848, 0.8714], ["Ti", 0.7957, 0.4089, 0.8968], ["O", 0.1438, 0.9168, 0.7178], ["Ti", 0.2341, 0.1401, 0.6166], ["N", 0.6876, 0.0072, 0.942], ["O", 0.2757, 0.2306, 0.7907], ["O", 0.7517, 0.8559, 0.5632], ["Ti", 0.1906, 0.0425, 0.8614], ["O", 0.7738, 0.9792, 0.6519], ["Ti", 0.0814, 0.4888, 0.9086], ["O", 0.448, 0.592, 0.866], ["Ti", 0.6492, 0.5553, 0.5347], ["Ti", 0.8913, 0.8928, 0.5371], ["O", 0.7701, 0.6191, 0.7488], ["O", 0.2349, 0.5468, 0.799], ["O", 0.6264, 0.3241, 0.7331], ["Ti", 0.4025, 0.8743, 0.8121], ["Ti", 0.152, 0.4413, 0.6283], ["O", 0.8929, 0.0375, 0.8896], ["O", 0.3805, 0.1185, 0.598], ["O", 0.4526, 0.8355, 0.8669], ["O", 0.8517, 0.1637, 0.7989], ["O", 0.6901, 0.0568, 0.8525], ["O", 0.5545, 0.5193, 0.7827], ["Ti", 0.4459, 0.7184, 0.9025], ["Ti", 0.079, 0.7747, 0.6963], ["O", 0.4158, 0.3069, 0.7246], ["O", 0.8719, 0.028, 0.5749], ["O", 0.0918, 0.4113, 0.8453], ["O", 0.8971, 0.3561, 0.9824], ["O", 0.047, 0.4961, 0.7593], ["O", 0.2004, 0.3544, 0.7216], ["O", 0.0995, 0.1955, 0.9852], ["O", 0.8498, 0.8347, 0.4856], ["O", 0.186, 0.286, 0.6127], ["Ti", 0.5533, 0.0635, 0.8271], ["N", 0.0533, 0.531, 0.5917], ["O", 0.3804, 0.0947, 0.7279], ["O", 0.5376, 0.9294, 0.7966], ["Ti", 0.4084, 0.541, 0.8153], ["Ti", 0.2998, 0.9656, 0.707], ["O", 0.4029, 0.388, 0.8318], ["N", 0.1702, 0.1518, 0.4837], ["Ti", 0.9445, 0.4547, 0.5535], ["Ti", 0.2001, 0.511, 0.7349], ["O", 0.6845, 0.1142, 0.7373], ["O", 0.5466, 0.1699, 0.6699], ["Ti", 0.7108, 0.5506, 0.7946], ["O", 0.0618, 0.7702, 0.9468], ["Ti", 0.1776, 0.8749, 0.5477], ["Ti", 0.7728, 0.2716, 0.7578], ["O", 0.9317, 0.3057, 0.5727], ["O", 0.8291, 0.7758, 0.8955], ["Ti", 0.8234, 0.1547, 0.862], ["Ti", 0.6133, 0.1446, 0.9147], ["Ti", 0.3106, 0.7747, 0.6177], ["O", 0.6978, 0.7233, 0.6651], ["O", 0.5138, 0.3511, 0.6076], ["O", 0.0398, 0.9589, 0.5121], ["O", 0.6366, 0.1214, 0.4788], ["O", 0.4897, 0.1421, 0.8733], ["Ti", 0.465, 0.9948, 0.5755], ["Ti", 0.3809, 0.2366, 0.8345], ["Ti", 0.2053, 0.2051, 0.9449], ["Ti", 0.9752, 0.0654, 0.7838], ["O", 0.1481, 0.5243, 0.9597], ["O", 0.8, 0.5149, 0.5489], ["Ti", 0.3621, 0.7104, 0.7406], ["O", 0.755, 0.7056, 0.8187], ["O", 0.1343, 0.6175, 0.8744], ["Ti", 0.8647, 0.7766, 0.781], ["Ti", 0.5038, 0.4368, 0.7269], ["O", 0.5428, 0.2146, 0.9575], ["Ti", 0.9065, 0.2565, 0.625], ["O", 0.7713, 0.4003, 0.7892], ["O", 0.5888, 0.9223, 0.6958], ["O", 0.5602, 0.8992, 0.6105], ["O", 0.9878, 0.125, 0.6438], ["O", 0.1196, 0.6389, 0.4742], ["Ti", 0.0864, 0.5434, 0.8166], ["O", 0.658, 0.6812, 0.5002], ["Ti", 0.9717, 0.4369, 0.7052], ["O", 0.0234, 0.9164, 0.6595], ["Ti", 0.8538, 0.6441, 0.8666], ["O", 0.3666, 0.5317, 0.7401], ["Ti", 0.8307, 0.6837, 0.6952], ["O", 0.3597, 0.3455, 0.4774], ["O", 0.3408, 0.8702, 0.7527], ["O", 0.1075, 0.1279, 0.7434], ["N", 0.0787, 0.1125, 0.8271], ["Ti", 0.8178, 0.9241, 0.9185], ["O", 0.2038, 0.6836, 0.7263], ["O", 0.7413, 0.5187, 0.8575], ["N", 0.8729, 0.8985, 0.9741], ["O", 0.2799, 0.0677, 0.9551], ["O", 0.9568, 0.7146, 0.6586], ["N", 0.0013, 0.8329, 0.5764], ["O", 0.5234, 0.4915, 0.6751], ["O", 0.9297, 0.9144, 0.7974], ["O", 0.2435, 0.8393, 0.4979], ["Ti", 0.0451, 0.0506, 0.6953], ["Ti", 0.7298, 0.9757, 0.7087], ["Ti", 0.5557, 0.7901, 0.6641], ["O", 0.2674, 0.2048, 0.8725], ["O", 0.4374, 0.692, 0.6291], ["O", 0.995, 0.3587, 0.6533], ["O", 0.8904, 0.3046, 0.7246], ["O", 0.7511, 0.2614, 0.6322], ["N", 0.7223, 0.2506, 0.8947], ["Ti", 0.1609, 0.7558, 0.9041], ["O", 0.5379, 0.7273, 0.9496], ["O", 0.3026, 0.7248, 0.9241], ["O", 0.7825, 0.842, 0.735], ["O", 0.1656, 0.8854, 0.8724], ["Ti", 0.5297, 0.1822, 0.7267], ["O", 0.3347, 0.0109, 0.829], ["O", 0.0022, 0.4474, 0.5014], ["Ti", 0.0768, 0.251, 0.8661], ["O", 0.1446, 0.0254, 0.5881], ["O", 0.8627, 0.5269, 0.6874], ["Ti", 0.5989, 0.227, 0.6212], ["O", 0.6156, 0.0976, 0.5846], ["O", 0.2167, 0.0982, 0.6728], ["O", 0.3517, 0.8834, 0.6643], ["O", 0.4859, 0.9842, 0.5193], ["Ti", 0.465, 0.5011, 0.621], ["O", 0.9139, 0.0399, 0.7251], ["O", 0.5604, 0.5665, 0.5806], ["O", 0.4893, 0.719, 0.7097], ["N", 0.9249, 0.5213, 0.9018], ["O", 0.3888, 0.8831, 0.9856], ["Ti", 0.254, 0.2142, 0.7372], ["O", 0.303, 0.4905, 0.6225]]}, "definitions": "The barrier for holes is the channel's valence edge less the insulator's, and that for electrons is the insulator's conduction edge less the channel's. By our own rule, the glass's valence edge passes over one filled level for every 20 anions, which in oxides usually puts it 0.2 to 0.7 eV under the highest, and with nitrogen can put it further. Its conduction edge passes over up to as many empty levels that are spread over fewer than ten atoms.", "notes_on_the_results": {"caveats": ["The channel has next to no gap in this calculation, and any that the real one has would lower the barrier for electrons."]}, "run_times": ["r²SCAN and HSE06 on the channel's crystal in our DFT code (8 atoms): 55 s on 16 vCPUs (Intel Xeon).", "melt, quench and vibrations of the glass with PET-MAD, 6 runs (105 atoms): 2,280 to 2,873 s each on 4 vCPUs (AMD EPYC).", "r²SCAN relaxation of the glass in our DFT code, 6 runs (105 atoms): 161 to 489 s each on 16 vCPUs (AMD EPYC).", "levels of the glass in our DFT code, once with HSE06 and twice with dielectric-dependent PBE0, 6 runs (105 atoms): 326 to 529 s each on 16 vCPUs (AMD EPYC, Intel Xeon).", "melt and quench of the insulator on the channel with PET-MAD, 10 runs (237 atoms): 1,225 to 3,063 s each on 16 vCPUs (AMD EPYC).", "r²SCAN relaxation of the stack in our DFT code, 10 runs (237 atoms): 334 to 935 s each on 16 vCPUs (AMD EPYC, Intel Xeon)."]}